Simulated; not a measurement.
{"material": "amorphous Sb₂₉Te₇₁", "nominal_atomic_percent": {"Sb": 29.0, "Te": 71.0}, "how_its_cells_were_made": "A learned potential (a NEP) cooled 6 melts of about 100 atoms (starting temperature 1200 K) at 0.7 to 2.1 K/ps, under 0.3 GPa, and another, PET-MAD, annealed them. VASP, in r²SCAN+rVV10 without spin, then relaxed each glass's atoms and volume at 0 K. The melts were cooled under a load, which was chosen to bring six trial glasses near their measured densities. So fast a quench leaves more disorder than a real glass has, and the composition may really crystallise or unmix.", "cell": "Number 3 of 6. One cell's values scatter about the glass's.", "atoms_in_the_cell": {"Sb": 28, "Te": 69}, "structure": {"method": "A learned potential's quench, last relaxed in r²SCAN+rVV10 by our DFT code.", "cubic_cell_side_angstrom": 15.107, "positions_angstrom": {"Sb": [[7.79, 7.69, 13.54], [3.64, 6.73, 8.36], [0.54, 9.34, 2.23], [8.42, 7.57, 7.65], [11.13, 3.87, 11.55], [12.41, 7.26, 3.79], [8.04, 12.82, 7.28], [14.87, 1.71, 4.32], [14.63, 13.63, 13.58], [1.79, 13.33, 2.73], [8.8, 11.93, 13.9], [11.55, 13.26, 10.38], [13.28, 11.8, 5.0], [2.85, 8.27, 11.91], [4.84, 13.51, 5.54], [5.95, 2.69, 2.15], [8.09, 4.63, 1.58], [10.27, 4.09, 6.16], [11.45, 10.4, 1.23], [14.44, 10.45, 10.63], [0.3, 2.5, 13.43], [1.78, 3.36, 8.44], [3.41, 3.78, 5.05], [4.74, 14.81, 9.84], [4.39, 10.51, 9.55], [0.55, 14.51, 9.69], [0.32, 5.16, 1.9], [4.75, 4.71, 14.17]], "Te": [[9.22, 14.31, 12.36], [4.87, 13.24, 12.8], [5.29, 10.4, 14.86], [2.27, 7.05, 2.72], [11.19, 5.28, 14.4], [10.03, 10.71, 7.17], [14.76, 9.24, 5.42], [2.96, 13.09, 8.42], [7.69, 4.84, 13.79], [14.28, 6.42, 9.38], [11.01, 0.82, 13.86], [4.02, 7.79, 14.41], [9.1, 1.74, 0.58], [0.12, 8.49, 13.09], [2.57, 1.47, 10.66], [10.68, 7.69, 13.14], [4.78, 4.16, 7.8], [14.3, 1.88, 7.9], [1.42, 5.44, 6.16], [0.46, 13.59, 5.23], [8.69, 1.73, 9.96], [7.46, 12.93, 4.5], [2.4, 1.47, 6.41], [5.35, 5.51, 2.08], [13.65, 12.34, 8.54], [1.78, 9.38, 8.83], [5.66, 7.85, 10.09], [2.37, 5.63, 10.89], [4.8, 8.08, 5.61], [1.43, 12.64, 11.73], [13.59, 0.35, 11.64], [1.15, 10.51, 14.66], [13.5, 0.67, 1.91], [11.86, 14.74, 5.52], [13.84, 4.48, 4.82], [9.61, 6.08, 10.53], [1.55, 0.36, 14.72], [11.83, 2.61, 8.91], [10.42, 0.99, 3.16], [6.32, 9.38, 2.1], [7.46, 7.38, 5.02], [13.3, 2.93, 0.34], [4.82, 1.9, 14.79], [10.11, 14.87, 7.64], [9.9, 12.78, 1.25], [13.55, 5.35, 11.87], [9.78, 10.91, 9.91], [3.94, 15.1, 3.34], [2.23, 10.16, 5.95], [7.67, 3.99, 4.83], [1.82, 2.8, 2.61], [11.33, 4.56, 3.27], [6.65, 1.72, 11.83], [10.68, 9.58, 3.81], [5.68, 10.48, 6.97], [8.25, 4.73, 8.41], [3.2, 10.93, 3.24], [10.98, 6.8, 6.64], [12.58, 8.56, 9.41], [13.69, 12.0, 2.18], [1.59, 4.88, 14.43], [6.03, 0.41, 7.29], [13.48, 7.69, 1.12], [6.87, 12.24, 10.99], [8.66, 8.28, 1.04], [6.58, 13.21, 15.07], [7.99, 1.13, 4.59], [5.01, 4.05, 11.29], [12.4, 11.48, 12.51]]}}, "density": {"method": "The volume that VASP's r²SCAN+rVV10 gave after the learned potential's quench.", "known_error": "It was about 4% under the measured density in 32 chalcogenide glasses and films.", "g_per_cm3": 5.88}, "thermal_conductivity": {"method": "Calculated by the harmonic theory of Allen and Feldman, in r²SCAN+rVV10 without spin, by our plane-wave PAW DFT code. That relaxed the cell's atoms again at its volume, to 0.003 eV/Å, and found its force constants by perturbation theory, at 300 eV and Γ. They were interpolated to 4×4×4 wavevectors. The long-ranged forces of the Born charges are left out in this cell, where the filled and empty levels at that k-point, which may be a defect's, lie within 0.5 eV, and the levels there are smeared by 0.05 eV. A mode's diffusivity sums its couplings to the others by the heat flux, and we gave that sum's delta function a Gaussian's standard deviation of 0.26 meV, which is four spacings of the lower half of the modes. The modes have Bose–Einstein statistics, and the structure is frozen at every temperature. Anharmonicity, the long free paths of sound waves, any electrons' heat and a film's interfaces are left out.", "known_error": "It usually reads low, and it failed its check on changes. For about 35 chalcogenide glasses and films at room temperature, it gave a median of about 0.75 of the measured value, and 0.6 to 1.15 for eight in ten. Most bulk selenides read about 0.7, as did Ge₂Sb₂Te₅, the best-measured film, while one laboratory's films and two Te-rich glasses mostly read high. It followed the changes among bulk Ge–Ga–Se glasses, but among like tellurides it did worse than assuming none. Other temperatures are unchecked, and many such glasses soften or crystallise below 600 K.", "cautions": ["Some of these results are doubtful; see the notes after them."], "at_300_k_w_per_m_k": 0.159, "along_x_y_and_z_at_300_k_w_per_m_k": [0.164, 0.165, 0.149], "by_temperature_w_per_m_k": {"100 K": 0.149, "150 K": 0.155, "200 K": 0.157, "250 K": 0.159, "300 K": 0.159, "400 K": 0.16, "500 K": 0.16, "600 K": 0.16}, "notes_on_the_results": {"cautions": ["In this cell, some interpolated modes away from Γ are imaginary, and are left out."]}}, "notes_on_the_results": {"remarks": ["4 of the 6 melts showed Bragg peaks at first, and ended amorphous only when cooled again, faster."]}, "run_times": ["r²SCAN+rVV10 relaxation, perturbation theory and Allen–Feldman sums in our DFT code (97 atoms): 2,824 s on 16 vCPUs (AMD EPYC)."]}